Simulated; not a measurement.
{"material": "amorphous SiO₂/largely crystalline HfO₂ with an oxide layer of 75% Sn and 25% Mg", "family": "dipole layers between amorphous silica and largely crystalline hafnia", "design": {"dopant": "Sn", "codopant": "Mg", "share": 25}, "added_cations_1e14_per_cm2": {"Mg": 1.81, "Sn": 5.44}, "method": "Learned potentials made this structure. NEP89 quenched the two films, and PET-MAD relaxed them, and then, with every mass set to 25 u, melted the middle of the stack at 5000 K, held it at 3200 K for 4.5 ps, cooled it to 1400 K in 9 ps and then to 100 K, and relaxed it. r²SCAN at 500 eV (PAW, Γ point, dipole correction) then relaxed it for up to 12 steps, towards 0.12 eV/Å. Atoms tagged 0 stayed where the potentials put them, and those tagged 2 moved as one body. The undoped stacks' and crystalline oxides' values were calculated beforehand in the DFT code, with the same PAW files. A threshold shift is the vacuum step of a blank, which is the same stack with a layer of HfO₂, less this stack's.", "check_against_measurements": "This method missed its check: for six elements, differences between mean shifts were 0.32 V off, where 0.25 was allowed and predicting no change gives 0.44. That supports a large change's direction, and not its size. The other quantities are unchecked. No measured shift was compared for Sn.", "limits": "There is no silicon channel, gate metal or fixed charge, and the layer was put at the interface by hand. The potentials have no explicit long-range electrostatics. PET-MAD's energies favour large dipoles more than r²SCAN's do, so it probably exaggerates differences between layers. The slab's free faces can set its gap. The melt's height is fixed by an assumed volume for each oxide, which the added thickness mostly repeats.", "note": "This is one small glass. Its step scatters from glass to glass by 0.6 to 1.2 V, depending on the layer, so only the mean of many is a prediction. A state's shares are as the DFT code divides it among the atoms, and another division would give other shares.", "zero_of_the_shifts": "The blank only adds HfO₂ to HfO₂, which should shift nothing, yet its vacuum step lies 0.26 ± 0.05 V from that of the stack with no layer, for an unknown cause. So the zero of these shifts is unsure by about that much, and those from the blank were mostly more negative than the measured ones. This layer's mean shift is negative from the blank and positive from the stack with no layer, so the calculation doesn't show which way it moves a threshold.", "threshold_shift_of_all_cells_V": {"mean": -0.098, "standard_error": 0.077, "cells": 116, "mean_from_the_stack_with_no_layer": 0.179}, "r2SCAN": {"vacuum_step_hafnia_less_silica_eV": -2.355, "slab_gap_eV": 2.893, "highest_filled_state_shares": {"Si": 0.01, "O": 0.96, "Hf": 0.02, "Sn": 0.01, "Mg": 0.0}, "lowest_empty_state_shares": {"Si": 0.01, "O": 0.57, "Hf": 0.07, "Sn": 0.32, "Mg": 0.02}, "threshold_shift_V": 0.438, "largest_force_left_eV_per_angstrom": 0.061, "dopants": {"Mg": {"effective_coordination_number": 4.06, "oxygen_bond_angstrom": 2.019, "share_of_its_oxygens_on_Si": 0.11, "share_of_its_oxygens_on_Hf": 0.56}, "Sn": {"effective_coordination_number": 4.98, "oxygen_bond_angstrom": 2.033, "share_of_its_oxygens_on_Si": 0.29, "share_of_its_oxygens_on_Hf": 0.54}}, "Si_O_Si_bridges": 44, "oxygens_on_one_Si": 8, "O_O_bonds": 0}, "structure_from_the_learned_potentials": {"cell_angstrom": [10.5, 10.5, 29.0], "elements": "Si Si O O Si O Si O O O O O Si O O O Si O O O O Si O O Si O O O O O Si O O O O O O Si O O Si O O O Si O O O O O O Si O Si O O O Si O Si Si O Si Si Si Si Si O Si O Si O O O O Hf O Hf O O Hf O O Hf Hf Hf O Hf Hf O Hf O O O O O O O O Hf Hf O O O Hf Hf O Hf O O O O O Hf O O Hf Hf O O O Hf O O O O O Hf O O O Hf Hf O O O O Hf Hf Hf O O O O O O Sn Sn O Mg O O O O O O Sn O O Sn Mg Sn O O O Sn", "tags": "1110110010101001010011110011100110001110111001110010000001111010000001102221222211111211211112222121222122122211211222111121112111222122112121211111111111111111111111", "positions_angstrom": [[9.132, 8.484, 11.127], [0.144, 4.015, 11.423], [9.541, 7.311, 10.119], [8.092, 8.083, 7.797], [0.085, 2.217, 8.892], [8.086, 8.3, 12.304], [3.524, 4.917, 7.822], [3.116, 3.634, 6.878], [1.616, 10.316, 10.223], [4.098, 6.416, 5.33], [4.235, 3.567, 11.458], [0.769, 2.7, 5.901], [0.594, 10.361, 11.476], [2.774, 8.664, 6.3], [2.64, 6.227, 7.463], [7.807, 1.569, 9.623], [5.498, 5.743, 5.962], [0.095, 2.81, 10.363], [1.29, 6.825, 5.374], [4.812, 10.078, 5.894], [3.515, 8.375, 10.237], [3.222, 4.735, 10.959], [9.287, 4.839, 11.099], [3.881, 0.24, 11.232], [6.309, 0.128, 6.088], [5.06, 5.32, 7.469], [4.91, 4.709, 14.013], [1.627, 4.68, 11.302], [3.335, 4.642, 9.36], [6.863, 2.955, 7.532], [2.055, 2.389, 6.857], [5.392, 2.011, 9.638], [5.46, 8.05, 12.1], [10.346, 6.828, 7.716], [1.585, 2.335, 8.415], [8.13, 5.674, 8.81], [1.256, 0.424, 12.845], [8.902, 0.487, 9.952], [4.502, 0.888, 14.227], [6.619, 6.899, 5.906], [1.014, 3.223, 14.228], [10.047, 0.688, 8.82], [3.712, 6.147, 11.57], [3.594, 10.123, 8.329], [2.75, 7.057, 6.069], [1.122, 4.576, 15.131], [6.817, 3.887, 10.492], [8.38, 9.491, 10.077], [6.418, 1.572, 5.329], [9.166, 7.465, 5.474], [9.706, 0.706, 11.36], [3.431, 10.082, 6.723], [10.021, 4.987, 5.964], [7.791, 7.989, 6.189], [2.642, 0.963, 6.359], [6.151, 4.342, 5.355], [6.517, 0.387, 7.673], [3.915, 7.734, 11.683], [0.065, 8.867, 11.756], [3.213, 9.956, 9.951], [5.678, 2.838, 11.083], [9.66, 3.036, 7.884], [7.848, 5.105, 10.352], [9.029, 7.041, 8.636], [10.364, 6.546, 6.104], [6.956, 3.012, 5.898], [6.589, 1.735, 8.559], [8.534, 3.008, 5.502], [9.867, 3.431, 6.31], [2.507, 2.735, 13.809], [6.849, 7.267, 12.361], [7.341, 9.453, 5.636], [6.001, 7.372, 23.665], [8.394, 9.121, 21.658], [3.194, 0.371, 23.612], [5.48, 3.696, 17.739], [5.672, 2.122, 21.854], [9.81, 0.368, 22.143], [6.001, 0.372, 23.665], [3.144, 9.123, 21.655], [5.786, 5.985, 15.231], [9.561, 2.351, 18.155], [4.737, 5.723, 18.221], [3.024, 2.052, 19.535], [0.496, 3.859, 18.503], [7.145, 9.121, 23.242], [9.834, 5.619, 18.126], [8.166, 2.363, 19.519], [4.559, 7.372, 22.138], [6.715, 7.696, 16.448], [2.917, 9.252, 19.546], [1.8, 3.853, 19.973], [1.96, 5.191, 17.907], [5.672, 5.621, 21.853], [3.143, 2.123, 21.656], [0.752, 0.368, 23.668], [3.143, 5.625, 21.656], [3.824, 4.063, 16.327], [8.442, 3.873, 23.617], [8.367, 5.658, 19.546], [1.897, 5.619, 23.243], [6.001, 3.873, 23.667], [0.422, 9.12, 21.855], [7.038, 7.184, 19.397], [7.146, 5.621, 23.243], [1.896, 2.119, 23.243], [4.03, 7.002, 15.89], [7.146, 2.121, 23.243], [0.751, 3.87, 23.671], [3.192, 3.871, 23.611], [4.327, 7.559, 19.959], [1.888, 7.284, 19.5], [8.393, 2.123, 21.659], [5.488, 7.646, 18.102], [4.147, 9.246, 17.708], [3.193, 7.372, 23.614], [9.809, 7.369, 22.143], [4.56, 3.873, 22.139], [4.233, 0.33, 20.039], [9.552, 3.935, 20.08], [7.118, 4.134, 19.191], [3.171, 5.565, 19.545], [0.421, 5.62, 21.856], [4.189, 1.901, 17.886], [5.761, 2.274, 15.904], [9.587, 7.426, 20.04], [0.421, 2.12, 21.858], [5.583, 0.542, 17.301], [4.349, 3.762, 19.876], [1.685, 0.411, 19.882], [0.753, 7.369, 23.668], [1.898, 9.118, 23.242], [9.809, 3.869, 22.144], [9.136, 8.401, 17.787], [8.442, 7.372, 23.618], [8.442, 0.37, 23.616], [6.683, 1.807, 18.36], [8.186, 8.935, 19.543], [4.561, 0.373, 22.14], [0.289, 0.594, 18.318], [5.671, 9.122, 21.852], [9.231, 0.3, 19.784], [8.393, 5.624, 21.658], [6.954, 6.655, 13.83], [2.212, 10.051, 15.056], [9.844, 0.038, 16.639], [2.532, 5.606, 16.032], [4.288, 2.955, 14.64], [6.839, 10.457, 15.715], [6.45, 1.157, 14.118], [1.403, 9.305, 17.992], [3.06, 8.44, 12.878], [1.341, 7.246, 16.323], [6.188, 2.122, 12.433], [9.381, 9.283, 14.435], [0.251, 2.064, 15.064], [0.317, 0.113, 14.841], [7.056, 6.278, 11.126], [1.542, 2.147, 18.004], [0.427, 7.387, 18.116], [2.723, 8.685, 16.312], [8.246, 9.095, 16.062], [6.602, 4.791, 16.523], [0.065, 3.497, 12.941], [6.647, 9.579, 18.448], [3.204, 10.401, 13.163]]}, "structure_after_r2SCAN": {"cell_angstrom": [10.5, 10.5, 29.0], "elements": "Si Si O O Si O Si O O O O O Si O O O Si O O O O Si O O Si O O O O O Si O O O O O O Si O O Si O O O Si O O O O O O Si O Si O O O Si O Si Si O Si Si Si Si Si O Si O Si O O O O Hf O Hf O O Hf O O Hf Hf Hf O Hf Hf O Hf O O O O O O O O Hf Hf O O O Hf Hf O Hf O O O O O Hf O O Hf Hf O O O Hf O O O O O Hf O O O Hf Hf O O O O Hf Hf Hf O O O O O O Sn Sn O Mg O O O O O O Sn O O Sn Mg Sn O O O Sn", "tags": "1110110010101001010011110011100110001110111001110010000001111010000001102221222211111211211112222121222122122211211222111121112111222122112121211111111111111111111111", "positions_angstrom": [[9.124, 8.495, 11.099], [0.142, 4.001, 11.438], [9.527, 7.292, 10.129], [8.092, 8.083, 7.797], [0.089, 2.228, 8.892], [8.035, 8.402, 12.251], [3.524, 4.917, 7.822], [3.116, 3.634, 6.878], [1.612, 10.278, 10.17], [4.098, 6.416, 5.33], [4.177, 3.533, 11.434], [0.769, 2.7, 5.901], [0.606, 10.337, 11.427], [2.774, 8.664, 6.3], [2.64, 6.227, 7.463], [7.79, 1.564, 9.646], [5.498, 5.743, 5.962], [0.096, 2.798, 10.374], [1.29, 6.825, 5.374], [4.812, 10.078, 5.894], [3.495, 8.326, 10.191], [3.19, 4.73, 10.942], [9.269, 4.807, 11.132], [3.893, 0.201, 11.176], [6.309, 0.128, 6.088], [5.06, 5.32, 7.469], [5.373, 4.602, 13.675], [1.602, 4.701, 11.276], [3.336, 4.641, 9.356], [6.863, 2.955, 7.532], [2.055, 2.389, 6.857], [5.378, 2.027, 9.618], [5.439, 8.061, 12.04], [10.346, 6.828, 7.716], [1.585, 2.335, 8.415], [8.13, 5.674, 8.81], [1.308, 0.393, 12.777], [8.908, 0.487, 9.923], [4.606, 0.768, 14.146], [6.619, 6.899, 5.906], [1.145, 3.11, 14.202], [10.042, 0.702, 8.795], [3.711, 6.112, 11.59], [3.594, 10.123, 8.329], [2.75, 7.057, 6.069], [1.218, 4.351, 15.272], [6.799, 3.901, 10.51], [8.402, 9.491, 10.02], [6.418, 1.572, 5.329], [9.166, 7.465, 5.474], [9.715, 0.687, 11.336], [3.431, 10.082, 6.723], [10.021, 4.987, 5.964], [7.791, 7.989, 6.189], [2.642, 0.963, 6.359], [6.151, 4.342, 5.355], [6.517, 0.387, 7.673], [3.902, 7.704, 11.64], [0.065, 8.854, 11.726], [3.205, 9.911, 9.916], [5.64, 2.865, 11.043], [9.66, 3.036, 7.884], [7.851, 5.11, 10.354], [9.029, 7.041, 8.636], [10.364, 6.546, 6.104], [6.956, 3.012, 5.898], [6.589, 1.735, 8.559], [8.534, 3.008, 5.502], [9.867, 3.431, 6.31], [2.664, 2.753, 13.738], [6.842, 7.315, 12.324], [7.341, 9.453, 5.636], [6.251, 7.367, 23.435], [8.643, 9.116, 21.428], [3.443, 0.366, 23.383], [5.773, 3.649, 17.499], [5.922, 2.117, 21.624], [10.06, 0.363, 21.913], [6.25, 0.368, 23.436], [3.394, 9.118, 21.426], [5.896, 5.829, 15.124], [9.801, 2.358, 17.921], [5.022, 5.74, 17.959], [3.252, 2.057, 19.304], [0.761, 3.848, 18.23], [7.395, 9.116, 23.013], [10.1, 5.597, 17.91], [8.418, 2.355, 19.284], [4.809, 7.367, 21.909], [6.888, 7.557, 16.348], [3.122, 9.243, 19.319], [2.035, 3.837, 19.737], [2.299, 5.134, 17.689], [5.922, 5.616, 21.623], [3.393, 2.118, 21.426], [1.001, 0.364, 23.439], [3.393, 5.62, 21.426], [4.227, 4.182, 15.945], [8.691, 3.868, 23.387], [8.621, 5.634, 19.319], [2.146, 5.614, 23.014], [6.25, 3.868, 23.437], [0.671, 9.116, 21.626], [7.294, 7.185, 19.303], [7.396, 5.616, 23.014], [2.146, 2.115, 23.013], [4.128, 6.932, 15.503], [7.395, 2.116, 23.014], [1.001, 3.865, 23.441], [3.442, 3.867, 23.382], [4.554, 7.527, 19.773], [2.148, 7.256, 19.247], [8.643, 2.118, 21.429], [5.761, 7.655, 18.019], [4.349, 9.184, 17.505], [3.443, 7.367, 23.385], [10.059, 7.364, 21.914], [4.81, 3.868, 21.909], [4.482, 0.313, 19.789], [9.805, 3.928, 19.846], [7.369, 4.115, 18.984], [3.451, 5.555, 19.308], [0.671, 5.615, 21.627], [4.405, 1.925, 17.654], [5.967, 2.179, 15.679], [9.867, 7.42, 19.816], [0.67, 2.115, 21.628], [5.769, 0.519, 17.112], [4.603, 3.767, 19.659], [1.922, 0.418, 19.65], [1.003, 7.365, 23.438], [2.148, 9.114, 23.012], [10.059, 3.864, 21.914], [9.302, 8.263, 17.577], [8.692, 7.367, 23.388], [8.692, 0.365, 23.386], [6.92, 1.782, 18.142], [8.449, 8.928, 19.329], [4.81, 0.368, 21.91], [0.51, 0.597, 18.082], [5.921, 9.118, 21.623], [9.489, 0.295, 19.563], [8.643, 5.619, 21.428], [6.991, 6.766, 13.806], [2.323, 10.004, 14.971], [9.919, -0.045, 16.512], [2.696, 5.541, 15.79], [4.594, 2.905, 14.254], [6.975, 10.299, 15.54], [6.576, 1.002, 14.011], [1.562, 9.274, 17.822], [3.038, 8.406, 12.823], [1.526, 7.187, 16.126], [6.075, 2.138, 12.442], [9.56, 9.072, 14.325], [0.4, 1.904, 14.968], [0.417, -0.037, 14.731], [7.08, 6.301, 11.118], [1.788, 2.126, 17.764], [0.642, 7.378, 17.909], [2.979, 8.564, 16.046], [8.361, 8.93, 15.886], [6.932, 4.677, 16.329], [0.156, 3.489, 12.965], [6.891, 9.557, 18.256], [3.258, 10.36, 13.086]]}, "run_times": ["melt and quench of 2 cells with the learned potential PET-MAD, 64 runs (166 atoms): 2,126 to 6,181 s each on 4 vCPUs (AMD EPYC, Intel Xeon).", "r²SCAN relaxation, 127 runs (166 atoms): 137 to 1,280 s each on 16 vCPUs (AMD EPYC, Intel Xeon).", "HSE06 single point, 4 runs (166 atoms): 487 to 764 s each on 16 vCPUs (AMD EPYC, Intel Xeon)."]}